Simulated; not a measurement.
{"material": "Mo₀.₇₅W₀.₂₅S₂ on GaSe", "family": "stacked monolayers of unlike semiconductors", "design": {"first": "GaSe", "second": "Mo0.75W0.25S2"}, "what": "The band offsets of one monolayer on another. The barrier for an electron is the second sheet's conduction edge less the first's, and for a hole the first's valence edge less the second's. Where a sheet's two faces are of different elements, the one named last faces the other sheet. A polar sheet's free structure may be given either way up. No sheet's stability was tested. Structures are Cartesian, in Å.", "method": "Each free sheet is relaxed in r²SCAN+rVV10 within its structure type, after a rough relaxation in PBEsol. Its band edges against the vacuum are HSE06's, with r²SCAN's shift by spin–orbit coupling. A slightly strained common cell, relaxed in r²SCAN+rVV10, adds the dipole that joining makes. It stands for a twisted or incommensurate stack, on which the spacing and binding depend. The sheets' mixing of states and screening of each other are left out, as are excitons, and an alloy is one ordered cell. All is in VASP, without spin polarisation.", "check_against_measurements": {"summary": "No barrier for electrons was scored against a measurement in this family. Five between dichalcogenides of Mo, W or Pt were missed by 0.07 eV on average (Baranowski 2017, Li 2021, Catanzaro 2023, Zhao 2024, Zhang 2025). The one that was found for another sheet, from MoS₂ into BN, is converted from two measurements for holes that disagree (Xing 2020, Huberich 2026), and the calculation is 1.3 eV under their mean. The barrier for holes failed its check, mostly through doubtful measurements that it missed by up to 2.8 eV, as from WSe₂ into SnS₂ (Zribi 2019). It was 0.4 to 0.5 eV too small into BN from three dichalcogenides (Ulstrup 2019, Sushko 2020, Magorrian 2022), and 0.4 too large from MoSe₂ into PbI₂ (Xiao 2020). From WS₂ into GaS it is 0.97 eV, against 0.58 for stoichiometric GaS and 0.92 for a sulphur-poor film (Lu 2021). The least change below is a guess from those misses. No binding energy was checked.", "properties": {"barrier for electrons": {"bar": "unchecked", "least_change_taken_as_resolved": "0.6 eV"}}, "failed": {"barrier for holes": "an error in a change of 1.12 eV, against a bar of 0.35 and 1.07 for predicting no change, mostly through three doubtful measurements among nine"}}, "caution": "Some of these results are doubtful; see the notes after them.", "first": {"name": "GaSe", "formula": "GaSe", "structure_type": "like GaSe, with pairs of bonded cations", "edges_against_the_facing_vacuum_eV": {"r2SCAN": {"valence": -6.069, "conduction": -3.491}, "HSE06": {"valence": -6.356, "conduction": -3.353}, "HSE06_with_spin_orbit_shift": {"valence": -6.333, "conduction": -3.35}}, "edges_in_this_cell's_zone": ["0.28 Å⁻¹ from Γ", "Γ"], "gap_eV": 2.983, "least_direct_gap_eV": 3.05, "vacuum_rise_from_far_to_facing_side_eV": 0.0, "before_relaxing": {"symbols": ["Se", "Ga", "Ga", "Se"], "cell": [[3.7268, 0.0, 0.0], [-1.8634, 3.227503, 0.0], [0.0, 0.0, 18.655148]], "positions": [[0.0, 2.151669, 7.0], [0.0, 0.0, 8.107574], [0.0, 0.0, 10.547574], [0.0, 2.151669, 11.655148]]}, "relaxed": {"symbols": ["Se", "Ga", "Ga", "Se"], "cell": [[3.751026, 0.0, 0.0], [-1.875513, 3.248484, 0.0], [0.0, 0.0, 18.760122]], "positions": [[-0.0, 2.165656, 7.0], [-0.0, 0.0, 8.164081], [-0.0, 0.0, 10.596041], [-0.0, 2.165656, 11.760122]]}}, "second": {"name": "Mo0.75W0.25S2", "formula": "Mo3WS8", "structure_type": "trigonal prisms, with the metals ordered in a 2×2 cell", "edges_against_the_facing_vacuum_eV": {"r2SCAN": {"valence": -6.063, "conduction": -4.268}, "HSE06": {"valence": -6.303, "conduction": -4.122}, "HSE06_with_spin_orbit_shift": {"valence": -6.196, "conduction": -4.132}}, "edges_in_this_cell's_zone": ["K", "K"], "gap_eV": 2.064, "least_direct_gap_eV": 2.064, "vacuum_rise_from_far_to_facing_side_eV": 0.0, "before_relaxing": {"symbols": ["S", "Mo", "S", "S", "Mo", "S", "S", "Mo", "S", "S", "W", "S"], "cell": [[6.3142, 0.0, 0.0], [-3.1571, 5.468258, 0.0], [0.0, 0.0, 17.153204]], "positions": [[-0.0, 1.822753, 7.0], [0.0, 0.0, 8.576602], [-0.0, 1.822753, 10.153204], [-1.57855, 4.556881, 7.0], [-1.57855, 2.734129, 8.576602], [-1.57855, 4.556881, 10.153204], [3.1571, 1.822753, 7.0], [3.1571, 0.0, 8.576602], [3.1571, 1.822753, 10.153204], [1.57855, 4.556881, 7.0], [1.57855, 2.734129, 8.576602], [1.57855, 4.556881, 10.153204]]}, "relaxed": {"symbols": ["S", "Mo", "S", "S", "Mo", "S", "S", "Mo", "S", "S", "W", "S"], "cell": [[6.349669, 0.0, 0.0], [-3.174834, 5.498974, 0.0], [0.0, 0.0, 17.115936]], "positions": [[0.002438, 1.834399, 7.001207], [-3.170105, 5.496244, 8.557968], [0.002438, 1.834399, 10.114729], [-1.587417, 4.582479, 7.0], [-1.587417, 2.754948, 8.557968], [-1.587417, 4.582479, 10.115936], [3.172396, 1.834399, 7.001207], [-0.00473, 5.496244, 8.557968], [3.172396, 1.834399, 10.114729], [1.587417, 4.579663, 7.001207], [1.587417, 2.749487, 8.557968], [1.587417, 4.579663, 10.114729]]}}, "alignment": "type I, with both carriers lowest in Mo₀.₇₅W₀.₂₅S₂", "barriers_from_first_into_second_eV": {"electron": -0.734, "hole": -0.185}, "stack": {"principal_strains": [[0.0138, 0.0138], [-0.0133, -0.0133]], "spacing_A": 3.492, "rigid_binding_meV_per_A2": 14.8, "rise_of_second_sheet_by_the_dipole_eV": 0.048, "before_relaxing": {"symbols": ["Se", "Ga", "Ga", "Se", "Se", "Ga", "Ga", "Se", "Se", "Ga", "Ga", "Se", "Se", "Ga", "Ga", "Se", "Se", "Ga", "Ga", "Se", "Se", "Ga", "Ga", "Se", "Se", "Ga", "Ga", "Se", "Se", "Ga", "Ga", "Se", "Se", "Ga", "Ga", "Se", "Se", "Ga", "Ga", "Se", "Se", "Ga", "Ga", "Se", "Se", "Ga", "Ga", "Se", "Se", "Ga", "Ga", "Se", "Se", "Ga", "Ga", "Se", "Se", "Ga", "Ga", "Se", "Se", "Ga", "Ga", "Se", "Se", "Ga", "Ga", "Se", "Se", "Ga", "Ga", "Se", "Se", "Ga", "Ga", "Se", "S", "Mo", "S", "S", "Mo", "S", "S", "Mo", "S", "S", "W", "S", "S", "Mo", "S", "S", "Mo", "S", "S", "Mo", "S", "S", "W", "S", "S", "Mo", "S", "S", "Mo", "S", "S", "Mo", "S", "S", "W", "S", "S", "Mo", "S", "S", "Mo", "S", "S", "Mo", "S", "S", "W", "S", "S", "Mo", "S", "S", "Mo", "S", "S", "Mo", "S", "S", "W", "S", "S", "Mo", "S", "S", "Mo", "S", "S", "Mo", "S", "S", "W", "S", "S", "Mo", "S", "S", "Mo", "S", "S", "Mo", "S", "S", "W", "S"], "cell": [[16.576517, 0.0, 0.0], [8.288258, 14.355683, 0.0], [0.0, 0.0, 25.215058]], "positions": [[14.831621, 4.029666, 7.0], [17.012741, 3.777811, 8.164081], [17.012741, 3.777811, 10.596041], [14.831621, 4.029666, 11.760122], [11.341827, 2.518541, 7.0], [13.522948, 2.266687, 8.164081], [13.522948, 2.266687, 10.596041], [11.341827, 2.518541, 11.760122], [7.852034, 1.007416, 7.0], [10.033155, 0.755562, 8.164081], [10.033155, 0.755562, 10.596041], [7.852034, 1.007416, 11.760122], [18.757638, 9.318602, 7.0], [20.938758, 9.066747, 8.164081], [20.938758, 9.066747, 10.596041], [18.757638, 9.318602, 11.760122], [15.267845, 7.807477, 7.0], [17.448965, 7.555623, 8.164081], [17.448965, 7.555623, 10.596041], [15.267845, 7.807477, 11.760122], [11.778052, 6.296352, 7.0], [13.959172, 6.044498, 8.164081], [13.959172, 6.044498, 10.596041], [11.778052, 6.296352, 11.760122], [8.288259, 4.785228, 7.0], [10.469379, 4.533374, 8.164081], [10.469379, 4.533374, 10.596041], [8.288259, 4.785228, 11.760122], [4.798465, 3.274103, 7.0], [6.979586, 3.022249, 8.164081], [6.979586, 3.022249, 10.596041], [4.798465, 3.274103, 11.760122], [1.308672, 1.762979, 7.0], [3.489793, 1.511125, 8.164081], [3.489793, 1.511125, 10.596041], [1.308672, 1.762979, 11.760122], [14.395396, 0.251854, 7.0], [0.0, 0.0, 8.164081], [0.0, 0.0, 10.596041], [14.395396, 0.251854, 11.760122], [19.193862, 13.096413, 7.0], [21.374983, 12.844559, 8.164081], [21.374983, 12.844559, 10.596041], [19.193862, 13.096413, 11.760122], [15.704069, 11.585288, 7.0], [17.885189, 11.333434, 8.164081], [17.885189, 11.333434, 10.596041], [15.704069, 11.585288, 11.760122], [12.214276, 10.074164, 7.0], [14.395396, 9.82231, 8.164081], [14.395396, 9.82231, 10.596041], [12.214276, 10.074164, 11.760122], [8.724483, 8.563039, 7.0], [10.905603, 8.311185, 8.164081], [10.905603, 8.311185, 10.596041], [8.724483, 8.563039, 11.760122], [5.23469, 7.051915, 7.0], [7.41581, 6.800061, 8.164081], [7.41581, 6.800061, 10.596041], [5.23469, 7.051915, 11.760122], [18.321414, 5.54079, 7.0], [3.926017, 5.288936, 8.164081], [3.926017, 5.288936, 10.596041], [18.321414, 5.54079, 11.760122], [12.6505, 13.851975, 7.0], [14.83162, 13.600121, 8.164081], [14.83162, 13.600121, 10.596041], [12.6505, 13.851975, 11.760122], [9.160707, 12.340851, 7.0], [11.341827, 12.088997, 8.164081], [11.341827, 12.088997, 10.596041], [9.160707, 12.340851, 11.760122], [22.247431, 10.829726, 7.0], [7.852034, 10.577872, 8.164081], [7.852034, 10.577872, 10.596041], [22.247431, 10.829726, 11.760122], [19.843882, 8.714525, 18.213851], [5.04262, 4.275697, 16.65709], [19.843882, 8.714525, 15.100329], [3.862111, 5.638831, 18.215058], [4.452365, 7.34275, 16.65709], [3.862111, 5.638831, 15.099122], [16.888336, 9.738356, 18.213851], [18.667865, 5.298047, 16.65709], [16.888336, 9.738356, 15.100329], [17.479445, 6.666862, 18.213851], [18.070554, 8.373248, 16.65709], [17.479445, 6.666862, 15.100329], [13.923697, 10.765336, 18.213851], [15.698953, 6.326508, 16.65709], [13.923697, 10.765336, 15.100329], [14.518443, 7.689643, 18.215058], [15.108698, 9.393562, 16.65709], [14.518443, 7.689643, 15.099122], [10.968151, 11.789167, 18.213851], [12.74768, 7.348859, 16.65709], [10.968151, 11.789167, 15.100329], [11.559261, 8.717674, 18.213851], [12.15037, 10.424059, 16.65709], [11.559261, 8.717674, 15.100329], [15.107734, 4.612901, 18.213851], [16.88299, 0.174073, 16.65709], [15.107734, 4.612901, 15.100329], [15.70248, 1.537207, 18.215058], [16.292735, 3.241126, 16.65709], [15.70248, 1.537207, 15.099122], [12.152188, 5.636732, 18.213851], [13.931717, 1.196423, 16.65709], [12.152188, 5.636732, 15.100329], [12.743298, 2.565239, 18.213851], [13.334407, 4.271624, 16.65709], [12.743298, 2.565239, 15.100329], [9.187549, 6.663713, 18.213851], [10.962805, 2.224885, 16.65709], [9.187549, 6.663713, 15.100329], [9.782295, 3.588019, 18.215058], [10.37255, 5.291938, 16.65709], [9.782295, 3.588019, 15.099122], [6.232004, 7.687544, 18.213851], [8.011532, 3.247235, 16.65709], [6.232004, 7.687544, 15.100329], [6.823113, 4.616051, 18.213851], [7.414222, 6.322436, 16.65709], [6.823113, 4.616051, 15.100329], [10.371586, 0.511277, 18.213851], [20.4351, 10.428132, 16.65709], [10.371586, 0.511277, 15.100329], [19.254591, 11.791267, 18.215058], [19.844846, 13.495186, 16.65709], [19.254591, 11.791267, 15.099122], [7.416041, 1.535108, 18.213851], [17.483828, 11.450483, 16.65709], [7.416041, 1.535108, 15.100329], [16.295408, 12.819298, 18.213851], [8.598259, 0.17, 16.65709], [16.295408, 12.819298, 15.100329], [4.451402, 2.562089, 18.213851], [14.514916, 12.478944, 16.65709], [4.451402, 2.562089, 15.100329], [13.334406, 13.842079, 18.215058], [5.636402, 1.190314, 16.65709], [13.334406, 13.842079, 15.099122], [18.072373, 3.58592, 18.213851], [11.563643, 13.501295, 16.65709], [18.072373, 3.58592, 15.100329], [2.086965, 0.514427, 18.213851], [2.678074, 2.220812, 16.65709], [2.086965, 0.514427, 15.100329], [8.003512, 12.816148, 18.213851], [9.778768, 8.37732, 16.65709], [8.003512, 12.816148, 15.100329], [8.598258, 9.740455, 18.215058], [9.188513, 11.444374, 16.65709], [8.598258, 9.740455, 15.099122], [21.624484, 13.839979, 18.213851], [6.827495, 9.399671, 16.65709], [21.624484, 13.839979, 15.100329], [22.215593, 10.768486, 18.213851], [22.806702, 12.474871, 16.65709], [22.215593, 10.768486, 15.100329]]}, "relaxed": {"symbols": ["Se", "Ga", "Ga", "Se", "Se", "Ga", "Ga", "Se", "Se", "Ga", "Ga", "Se", "Se", "Ga", "Ga", "Se", "Se", "Ga", "Ga", "Se", "Se", "Ga", "Ga", "Se", "Se", "Ga", "Ga", "Se", "Se", "Ga", "Ga", "Se", "Se", "Ga", "Ga", "Se", "Se", "Ga", "Ga", "Se", "Se", "Ga", "Ga", "Se", "Se", "Ga", "Ga", "Se", "Se", "Ga", "Ga", "Se", "Se", "Ga", "Ga", "Se", "Se", "Ga", "Ga", "Se", "Se", "Ga", "Ga", "Se", "Se", "Ga", "Ga", "Se", "Se", "Ga", "Ga", "Se", "Se", "Ga", "Ga", "Se", "S", "Mo", "S", "S", "Mo", "S", "S", "Mo", "S", "S", "W", "S", "S", "Mo", "S", "S", "Mo", "S", "S", "Mo", "S", "S", "W", "S", "S", "Mo", "S", "S", "Mo", "S", "S", "Mo", "S", "S", "W", "S", "S", "Mo", "S", "S", "Mo", "S", "S", "Mo", "S", "S", "W", "S", "S", "Mo", "S", "S", "Mo", "S", "S", "Mo", "S", "S", "W", "S", "S", "Mo", "S", "S", "Mo", "S", "S", "Mo", "S", "S", "W", "S", "S", "Mo", "S", "S", "Mo", "S", "S", "Mo", "S", "S", "W", "S"], "cell": [[16.576517, 0.0, 0.0], [8.288258, 14.355683, 0.0], [0.0, 0.0, 25.365754]], "positions": [[14.832365, 4.029062, 7.007519], [17.016895, 3.778902, 8.145856], [17.018745, 3.778041, 10.583508], [14.828261, 4.024311, 11.716579], [11.341129, 2.517081, 7.001809], [13.519588, 2.267578, 8.145735], [13.517466, 2.266451, 10.581949], [11.338468, 2.515661, 11.731033], [7.851686, 1.00738, 7.004576], [10.034333, 0.752578, 8.144169], [10.035908, 0.752015, 10.580825], [7.85621, 1.002167, 11.718667], [18.756818, 9.317561, 7.007084], [20.939198, 9.064517, 8.145292], [20.93713, 9.06307, 10.581581], [18.754866, 9.318841, 11.725353], [15.267053, 7.808752, 7.008068], [17.448431, 7.549037, 8.146393], [17.450442, 7.547095, 10.582488], [15.273266, 7.808156, 11.71721], [11.777341, 6.296374, 7.004987], [13.957401, 6.04399, 8.145353], [13.957361, 6.044135, 10.581702], [11.775311, 6.303266, 11.719708], [8.288445, 4.785455, 7.011975], [10.474154, 4.530316, 8.147058], [10.472503, 4.528767, 10.583696], [8.291389, 4.785004, 11.727676], [4.797551, 3.275527, 7.003684], [6.975993, 3.019425, 8.14684], [6.977012, 3.021351, 10.583149], [4.79983, 3.281819, 11.721622], [1.309077, 1.762543, 7.006048], [3.491937, 1.512767, 8.146131], [3.490883, 1.514472, 10.583075], [1.308195, 1.765259, 11.729837], [14.396175, 0.252754, 7.005744], [8.288904, 14.355212, 8.147896], [0.001387, -8.5e-05, 10.584818], [14.397899, 0.253883, 11.727407], [19.193757, 13.096146, 7.000836], [21.371951, 12.848912, 8.145511], [21.371536, 12.852144, 10.582361], [19.194856, 13.101379, 11.732681], [15.705839, 11.585569, 7.007391], [17.891307, 11.33528, 8.147154], [17.891765, 11.336668, 10.585283], [15.70367, 11.583328, 11.726999], [12.214581, 10.074284, 7.0], [14.390681, 9.827096, 8.146645], [14.389319, 9.828712, 10.583574], [12.213737, 10.076178, 11.734511], [8.725847, 8.562882, 7.003119], [10.907825, 8.314613, 8.144501], [10.907957, 8.316283, 10.582023], [8.726204, 8.560114, 11.728831], [5.235471, 7.051909, 7.003396], [7.415049, 6.804844, 8.14744], [7.415657, 6.804251, 10.585022], [5.22973, 7.049153, 11.727405], [18.32102, 5.540341, 7.000157], [3.922533, 5.290647, 8.144116], [3.921799, 5.291614, 10.580564], [18.323967, 5.537829, 11.733519], [12.649423, 13.851663, 7.007121], [14.831434, 13.601313, 8.14547], [14.831254, 13.599626, 10.582178], [12.643784, 13.852192, 11.71723], [9.159868, 12.340522, 7.005471], [11.340564, 12.084344, 8.145121], [11.339358, 12.082903, 10.581119], [9.164141, 12.337355, 11.726702], [22.246931, 10.83069, 7.008513], [7.852467, 10.574951, 8.145881], [7.855277, 10.573413, 10.58207], [22.247683, 10.83136, 11.709541], [19.845841, 8.709208, 18.359512], [5.041077, 4.274014, 16.786701], [19.851624, 8.71354, 15.216676], [3.861687, 5.638073, 18.357889], [4.454767, 7.34152, 16.785894], [3.861099, 5.637426, 15.209508], [16.888674, 9.739563, 18.35482], [18.666493, 5.299166, 16.783492], [16.886438, 9.739281, 15.209891], [17.481104, 6.666676, 18.357445], [18.071714, 8.373852, 16.783767], [17.474282, 6.669524, 15.21379], [13.9242, 10.765441, 18.356724], [15.698327, 6.329084, 16.793218], [13.926065, 10.765925, 15.211314], [14.516545, 7.694142, 18.362691], [15.108216, 9.394801, 16.785693], [14.511053, 7.687587, 15.222579], [10.967543, 11.788388, 18.356545], [12.744712, 7.347571, 16.792083], [10.969681, 11.79084, 15.209893], [11.557201, 8.716363, 18.357576], [12.15063, 10.422691, 16.782265], [11.557186, 8.712264, 15.212107], [15.110867, 4.613245, 18.364382], [0.306756, 0.174366, 16.784495], [15.110977, 4.618626, 15.227358], [15.703706, 1.534677, 18.357941], [16.293908, 3.242155, 16.788114], [15.703022, 1.539858, 15.209729], [12.150632, 5.635976, 18.363532], [13.931958, 1.194495, 16.784704], [12.155937, 5.632455, 15.226294], [12.743908, 2.560188, 18.357592], [13.337047, 4.270104, 16.794296], [12.748996, 2.565203, 15.214025], [9.187523, 6.662697, 18.355844], [10.964758, 2.225257, 16.783075], [9.190916, 6.663062, 15.210905], [9.784505, 3.588399, 18.358212], [10.373043, 5.291417, 16.786962], [9.782152, 3.587977, 15.210786], [6.231938, 7.687214, 18.358379], [8.010624, 3.249173, 16.788995], [6.235526, 7.693139, 15.217348], [6.820474, 4.615782, 18.358641], [7.414639, 6.321509, 16.78434], [6.818434, 4.612999, 15.214165], [10.374208, 0.514939, 18.356241], [20.435006, 10.425623, 16.794121], [10.370625, 0.513235, 15.210151], [19.251208, 11.79167, 18.361], [19.841983, 13.494668, 16.785424], [19.256151, 11.784951, 15.215343], [7.417996, 1.536752, 18.363414], [17.483084, 11.450127, 16.784736], [7.410192, 1.540309, 15.226201], [16.297485, 12.817494, 18.359339], [8.598786, 0.172756, 16.78905], [16.296242, 12.824378, 15.216994], [4.449417, 2.563986, 18.361268], [14.51744, 12.477722, 16.789019], [4.451299, 2.555051, 15.223088], [13.333651, 13.837537, 18.363803], [5.636341, 1.190086, 16.796966], [13.34052, 13.842961, 15.224322], [18.072288, 3.589741, 18.357269], [11.564279, 13.49995, 16.787578], [18.07098, 3.587762, 15.211709], [2.085409, 0.513757, 18.357087], [2.675954, 2.22019, 16.787021], [2.089034, 0.509245, 15.213517], [8.006953, 12.818188, 18.359778], [9.778346, 8.37702, 16.784647], [7.997663, 12.818133, 15.218304], [8.602559, 9.742769, 18.359518], [9.18916, 11.44763, 16.785981], [8.596689, 9.747088, 15.2159], [21.619018, 13.841347, 18.358674], [6.828899, 9.400961, 16.793423], [21.619034, 13.835879, 15.215756], [22.21599, 10.768373, 18.365754], [22.804508, 12.476089, 16.793463], [22.213944, 10.767001, 15.232789]]}}, "notes_on_the_results": {"warnings": ["One barrier is too near zero for this method to settle the type of alignment."]}, "run_times": ["r²SCAN+rVV10 relaxation of a free sheet in VASP, on 9×9 k-points (4 atoms): 320 s on 16 vCPUs (AMD EPYC).", "r²SCAN and HSE06 bands of a free sheet in VASP, on 12×12 k-points (4 atoms): 232 s on 16 vCPUs (AMD EPYC).", "r²SCAN bands of a free sheet with spin–orbit coupling in VASP, on 24×24 k-points (4 atoms): 278 s on 16 vCPUs (AMD EPYC).", "r²SCAN+rVV10 relaxation of a free sheet in VASP, on 5×5 k-points (12 atoms): 1,232 s on 16 vCPUs (AMD EPYC).", "r²SCAN and HSE06 bands of a free sheet in VASP, on 6×6 k-points (12 atoms): 206 s on 60 vCPUs (Intel Xeon).", "r²SCAN bands of a free sheet with spin–orbit coupling in VASP, on 6×6 k-points (12 atoms): 203 s on 60 vCPUs (Intel Xeon).", "r²SCAN+rVV10 search for the stack's spacing in VASP, on 2×2 k-points (160 atoms): 11,906 s on 60 vCPUs (AMD EPYC).", "r²SCAN+rVV10 relaxation of the stack in VASP, on 2×2 k-points, 2 runs (160 atoms): 7,277 to 10,583 s each on 60 vCPUs (AMD EPYC).", "r²SCAN+rVV10 energy and dipole of the stack in VASP, on 2×2 k-points (160 atoms): 5,898 s on 60 vCPUs (AMD EPYC).", "r²SCAN+rVV10 energy and dipole of the stack's lower sheet in VASP, on 2×2 k-points (76 atoms): 3,270 s on 60 vCPUs (AMD EPYC).", "r²SCAN+rVV10 energy and dipole of the stack's upper sheet in VASP, on 2×2 k-points (84 atoms): 2,933 s on 60 vCPUs (AMD EPYC)."]}